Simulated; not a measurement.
{"formula": "C4H10Cl2N6O4Zn", "space_group": "P2_1/c", "property": "orbital make-up of the electronic states", "method": {"name": "r²SCAN+rVV10, with Löwdin's projections of the states", "program": "our DFT code", "known_error": "In our tests on 61 crystals, our DFT code and VASP agreed within 0.05 eV on a centre and 1 point on a share nine times in ten, but another choice of orbitals often changes a share by 10 to 60% of itself, and typically moves a centre by 0.1 eV, or by 0.3 for an early metal's d and 0.7 for a metal's p."}, "notes": ["Our DFT code projects the states on free atoms' orbitals, made orthogonal by Löwdin's method, and our own script averages over energy, so counts and shares are approximate.", "A shell's centre is the mean energy of the middle 80% of its filled states, over all its element's atoms, and its marks are the means around their 10% and 90% points. Its count includes its share of the bonds, so a formally empty shell has one too.", "What a shell has below the lowest energy that is counted, as in the 2s bands of N, O and F, is left out, so its count can be short.", "In our tests against measurement (in arXiv:1505.05245 and arXiv:2007.11150), r²SCAN put the d states of Zn and Cd 1.6 to 3.2 eV too high.", "Energies are from the valence-band top, and states are counted down to −12 eV, or −17 for Zn 3d. A shell may have gaps between its marks, so its centre is a mean and needn't be a level. Weight in a distant band can pull a mark far out, and the centre too.", "The shares of the highest filled and the lowest empty state are means over any states that are degenerate with them. Those within 0.3 eV can differ, since a flatter band nearby can outweigh that state.", "The rest of the states lies in shells that aren't named, such as most elements' outer s, or in no orbital, as between the atoms. Most metals' empty p shells aren't projected on, so their neighbours' counts and shares take in part of that weight.", "The remaining notes are on the crystal's structure and ground state.", "In a crystal of molecules, the gap in r²SCAN+rVV10 was typically 35 to 45% narrower than by G₀W₀ in our tests."], "values": {"filled_shells": {"Zn 3d": {"electrons_per_atom": 10.0, "centre_eV": -3.88, "lower_mark_eV": -5.0, "upper_mark_eV": -2.1}, "C 2p": {"electrons_per_atom": 1.7, "centre_eV": -6.36, "lower_mark_eV": -9.9, "upper_mark_eV": -4.2}, "O 2p": {"electrons_per_atom": 4.8, "centre_eV": -3.27, "lower_mark_eV": -7.4, "upper_mark_eV": -0.5}, "N 2p": {"electrons_per_atom": 4.1, "centre_eV": -5.16, "lower_mark_eV": -9.8, "upper_mark_eV": -0.6}, "H 1s": {"electrons_per_atom": 0.5, "centre_eV": -7.41, "lower_mark_eV": -9.9, "upper_mark_eV": -4.8}, "Cl 3p": {"electrons_per_atom": 5.7, "centre_eV": -0.86, "lower_mark_eV": -2.4, "upper_mark_eV": -0.3}}, "shares_within_0.3_eV_of_the_valence_band_top_percent": {"Cl 3p": 38, "O 2p": 31, "N 2p": 19, "Zn 3d": 10, "the rest": 2}, "shares_within_0.3_eV_of_the_conduction_band_bottom_percent": {"C 2p": 53, "N 2p": 20, "O 2p": 19, "H 1s": 1, "the rest": 7}, "shares_of_the_highest_filled_state_percent": {"Cl 3p": 52, "N 2p": 22, "O 2p": 16, "Zn 3d": 7, "the rest": 1}, "shares_of_the_lowest_empty_state_percent": {"C 2p": 53, "O 2p": 19, "N 2p": 19, "H 1s": 1, "the rest": 8}}, "structure": {"cell": {"a": 8.063, "b": 7.267, "c": 11.399, "beta": 126.57}, "sites": [["Zn", "2a", 0, 0, 0], ["C", "4e", 0.1585, 0.1624, 0.4498], ["C", "4e", 0.2334, 0.0482, 0.874], ["O", "4e", 0.0798, 0.2333, 0.5063], ["O", "4e", 0.1474, 0.5611, 0.4066], ["N", "4e", 0.1726, 0.5186, 0.9438], ["N", "4e", 0.2384, 0.2368, 0.8916], ["N", "4e", 0.3276, 0.5104, 0.3169], ["H", "4e", 0.102, 0.6002, 0.9743], ["H", "4e", 0.2295, 0.5746, 0.893], ["H", "4e", 0.2914, 0.1859, 0.3451], ["H", "4e", 0.3269, 0.6473, 0.2978], ["H", "4e", 0.4072, 0.0727, 0.7953], ["Cl", "4e", 0.3337, 0.556, 0.7445]], "relaxed_in": "r²SCAN+rVV10", "starting_structure": "a measured one from the Crystallography Open Database"}, "ground_state": {"method": "r²SCAN+rVV10", "program": "our DFT code", "energy_above_hull_meV_per_atom": 22, "magnetic_order": "none"}, "run_times": {"this_property": ["Our DFT code, r²SCAN+rVV10 single point with density of states (54 atoms, 48 k-points, 336-point k-mesh for the density of states): 63 s on 16 vCPUs (AMD EPYC)."]}}